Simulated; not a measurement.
{"formula": "Pd8Bi2Sb", "space_group": "Immm", "property": "optical response and colour of a metal", "method": {"name": "r²SCAN", "program": "dft", "known_error": "In our tests on 21 metals, its reflectance near 633 nm missed the measured one by 4 percentage points in the median, but by 19 to 28 in copper, TiN and AuAl₂, and in an earlier test by 38 in VN."}, "notes": ["The spectrum is that of independent particles, without local fields or spin–orbit coupling. The free electrons' damping isn't calculated, but taken as 0.1 eV. The transitions between bands are smeared by 0.1 eV, and their lifetimes, which would smooth peaks and dips, are left out.", "A reflectance is a flat surface's at normal incidence, and the colour is that of its mirror reflection in daylight. They and ε are means over polarisations. The film is free-standing and has that mean ε, and the sunlight is AM1.5G. The sphere is far smaller than the wavelength, and a value for a range is a mean over photon energy.", "The lowest plasmon is taken as the first energy at which ε₁ rises through zero with an ε₂ under 2, or under 5 if that zero is sharp. The strongest peak of energy loss can lie far higher. Over 8 eV ε₁ often grazes zero, so the plasmon can be many eV wide, and another zero could have counted. Its energy hasn't been tested against measurement."], "structure": {"cell": {"a": 4.031, "b": 8.109, "c": 12.008}, "sites": [["Pd", "4g", 0, 0.2388, 0], ["Pd", "4i", 0, 0, 0.1723], ["Pd", "8l", 0, 0.2527, 0.3368], ["Bi", "4j", 0.5, 0, 0.3454], ["Sb", "2b", 0, 0.5, 0.5]], "relaxed_in": "r²SCAN", "starting_structure": "a calculated one from the Alexandria database"}, "values": {"unscreened_plasma_energy_of_free_electrons_eV": 4.56, "least_unscreened_plasma_energy_over_polarisations_eV": 3.8, "polarisation_of_plasmon_and_onset": "along b", "lowest_plasmon_eV": 12.98, "interband_onset_eV": null, "reflectance_percent": {"450 nm": 53, "550 nm": 57, "633 nm": 61, "650 nm": 61}, "permittivity_at_633_nm": {"ε1": -6.5, "ε2": 18}, "interband_ε2": {"0.5 eV": 84, "0.75 eV": 51, "1 eV": 31, "1.25 eV": 27, "1.5 eV": 24, "2 eV": 17, "3 eV": 11, "5 eV": 6.8}, "plasmonic_quality_−ε1/ε2_at_633_nm": 0.35, "colour_CIELAB": {"L*": 80, "a*": 1, "b*": 4, "C*": 4}, "sunlight_absorbed_by_an_opaque_piece_percent": 37, "daylight_through_a_10_nm_film_percent": 26, "width_of_hyperbolic_range_eV": 0.0, "absorption_of_a_small_sphere_in_water_um2_per_um3": {"400 to 700 nm": 19, "700 to 1350 nm": 5.2}, "mean_interband_ε2_from_800_to_2500_nm": 40}, "ground_state": {"method": "r²SCAN", "program": "dft", "energy_above_hull_meV_per_atom": 37, "magnetic_order": "none"}, "notes_on_the_results": {"notes": ["The free electrons' plasma energy is 4.56 eV (4.0 along a, 5.6 along b and 3.8 along c). The plasmon is given for light polarised along b, where the crystal conducts best. That polarisation's ε₁ first rises through zero at 6.89 eV, but with an ε₂ of 3.5 that is too damped to count as a plasmon. With such a loss a zero counts only if its width is under a fifth of its energy, and this one's width is 3.67 eV. The lowest zero that is sharp, or has little loss, is the plasmon at 12.98 eV.", "For light polarised along b, the ε₂ of the transitions between bands is already over 1 at 0.3 eV, the lowest energy that is looked at, so no onset is given. A clear window, in which it stays under 1 just above the plasmon, is looked for only where the plasmon lies under 5 eV.", "At 633 nm, depending on the polarisation, it reflects 58% along a, 65% along b and 59% along c, a contrast of 7 points.", "The absorption of a small sphere of it in water has no strong, clear peak between 0.5 and 5 eV, but rises to 69 μm² per μm³ by 5 eV. The sphere's plasmon needs ε₁ near −3.5 and a small ε₂.", "From 3.77 eV to 4.73 eV, ε₁ is negative for one polarisation and positive for another, and that is the widest of several such stretches. But to count as hyperbolic it has to be larger in size than ε₂ in both, and no such range is 0.05 eV wide. Within that stretch it comes nearest at 4.00 eV, where ε is −0.11 + 7.6i along a, −3.2 + 8.2i along b and 0.65 + 7.6i along c.", "The remaining notes are on the crystal's structure and ground state.", "Another structure of this formula, one from Alexandria in space group C2/m, lies 9 meV per atom below the crystal."]}, "run_times": {"this_property": ["r²SCAN single point with independent-particle optics (11 atoms, 324 k-points, 162-point k-mesh for the optics, 195 bands, k·p interpolation between the k-points): 4.5 min on 4 vCPUs (Intel Xeon)."]}}